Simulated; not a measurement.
{"title": "Selective deposition: binding and first reactions of SiH(NMe₂)₃ [tris(dimethylamino)silane] on bare Cu(111)", "notation": "A star marks what is bound to the surface. NMe₂ is dimethylamido.", "series": [{"series": "Selective deposition: SiH(NMe₂)₃ [tris(dimethylamino)silane] on each surface", "what_changes": "the surface"}, {"series": "Selective deposition: each precursor on bare Cu(111)", "what_changes": "the precursor"}], "method": {"slab": "The slab was cut from the bulk crystal, with 4 atomic layers. The lowest 2 are held at the bulk's places. For this record DFT relaxed all but the 32 held atoms of the slab's 64 (Cu₆₄), in a periodic cell of 10.07 by 10.07 Å at 120° (0.88 nm²) that is 27.5 Å high.", "dft": "Plane-wave PAW DFT, with a cutoff of 510 eV (around which the plane waves fade out), a 4×4 mesh of k-points shifted from Γ by 0.5 and 0.5 of a step, Gaussian smearing of 0.2 eV and a dipole correction. Each gas is one molecule in a box, at the same cutoff. Structures were converged on r²SCAN+rVV10's own forces, to 0.03 eV/Å unless a doubt says otherwise, by our optimiser, in which a learned potential only chooses the next point. Each energy is then a single point with a search for lower electronic states, magnetic ones included. The values in optB88-vdW, rev-vdW-DF2 and RPBE are such single points on r²SCAN+rVV10's structures, and not those methods' own minima or saddles. RPBE has no dispersion term, so can put a state that dispersion binds, as it does a large adsorbed molecule, far too high.", "search_for_poses": "Poses of the whole molecule were proposed by the learned potential PET-MAD-S 1.6.0 and another learned potential, from 240 starts and by brief heating. DFT relaxed 6 of the lowest. The bound state is the lowest that stayed whole, of those and of the reactions' own starts, and a lower one may exist.", "search_for_reactions": "The sorts of reaction were chosen by rule, from the molecule's groups and the face's sites. Each was searched with the potential PET-MAD (PET-MAD-S 1.6, learned from r²SCAN without spin), with D3(BJ) added, from many docked starts at a few sites of each kind and from the lowest poses, by climbing from half-made bonds and by driving them. DFT followed the likeliest paths of the likeliest sorts, going by their tops and by how firmly their products are held. A product is its own path's, and a lower one may lie at another site. A saddle has a negative curvature in DFT, and was followed down on both sides. No barrier was searched for between the gas, the bound state and a path's own start. A lower path, or another reaction altogether, may exist.", "warnings": "The optimiser's points go through the program's interface for dynamics, which can warn of a trajectory's energy whenever the search jumps to an unrelated structure. A real change of electronic state at a given structure shows against its single point, and is then listed as a doubt.", "states": "All of these are r²SCAN+rVV10's, unless a key names another method. An atom's number is its place in the cell, and a bonded neighbour is any atom within about 1.3 times the sum of the covalent radii, which at a saddle can be a mere contact. Energies count from the surface before the step, with any arriving gas far away. An imaginary wavenumber is from DFT's curvature along a direction that the optimiser's model gave, so its size is a lower limit. Where a molecule has no bound empty level, its LUMO is a state of its box. A d band's centre is taken from 10 eV below the Fermi level to 5 eV above. The dipole is the whole cell's, and is positive where its positive end is on top. Lists of vibrations hold the other atoms still, and so can give a smaller imaginary one. Positions are those of the molecule and the atoms that hold it, with the vacuum along +z."}, "known_errors": ["This method's transition states missed our check against measurements: r²SCAN+rVV10 put 18 of 19, mostly of small molecules on silicon and metals, lower against the gas than experiments do, and was off by 0.38 eV on average (76% of their mean size, or 3.7 decades in a rate at 250 °C), and rev-vdW-DF2 by 0.30 eV (59%). A second check judged r²SCAN+rVV10's mean errors by pass marks that we fixed beforehand. Its measurements are mostly of small molecules, and its desorptions mostly of weakly bound ones, near 200 K. The 55 free-energy barriers to desorption from metals were 22% off, mostly too high, which passes, but is no better than guessing one value for all (rev-vdW-DF2 was 30% off, mostly too low, and misses). Without Au and Ag r²SCAN+rVV10's error is 32%, which would miss. The 31 on bare oxides and graphite were 18% off, which passes (rev-vdW-DF2 was 29% off, and misses). The 20 prefactors of desorption were 1.5 decades off, mostly too high, which only just passes, but is no better than guessing one value for all. The 16 free-energy barriers to a first reaction on metals were 26% off, mostly too low, which misses (rev-vdW-DF2 was 26% off, mostly too low, and misses). The 14 free-energy barriers to a layer's decomposition on metals were 51% off, mostly too high, which misses, and is no better than guessing one value for all (rev-vdW-DF2 was 50% off, and misses). The worst was four times too high, in a perfect layer that left its fragments no free site, and 3 more layers gave no value. The 10 chances that a precursor reacts at a collision were 4.2 decades off, too high in 8, which misses, and is no better than guessing one value for all (rev-vdW-DF2 was 4.0 decades off, too high in 8, and misses). About half of those references are our estimates from the dose that saturates a face, whereas the calculation is for its best site. The 12 chances that H₂ or CH₄ reacts at a collision with a metal were 1.6 decades off, too high in 12, which passes (rev-vdW-DF2 was 1.0 decades off, too high in 10, and passes). The 43 full layers' densities were 27% off, which misses. On metals the outcome was right for 42 of 43 molecules that react on heating, and 18 of 27 that leave whole, which misses. Another 5 of its slowest cases hadn't ended. No rate was checked for a precursor of Mo, Ru or Hf, on a native oxide, or for any precursor on a layer.", "In r²SCAN+rVV10, 39 bound states moved by 0.02 eV on average (1% of the binding), and by 0.2 eV at most. The tops of 34 fastest reactions moved by 0.11 eV (11% of the barrier): four were lower by 0.1 to 0.5 eV, and three were higher, the worst by 0.8 and 1.2 eV. Once a slower reaction's top fell by 0.5 eV, which made it the fastest. Both searches share their potentials and their rules for sites, so they can miss the same path.", "Outside the rates, energies are electronic ones, extrapolated to no smearing, with no zero-point, thermal or entropy terms and no spin–orbit coupling. They hold for this slab and coverage, and the slab's size wasn't varied for this case.", "The face is one ideal slab, without steps, defects or impurities other than any that its description names, and it carries one such molecule in each cell.", "These are calculated steps on ideal slabs, and no forecast of whether or where a film grows, even where the methods agree. A rule that we built on such steps called 22 of 50 published cases of selective deposition rightly (44%), where always saying “no selectivity” gets 25."], "binding": {"value": {"quantity": "adsorption energy, which is negative where it binds. With its sign turned it's the barrier to desorption, if none lies in the way of adsorption", "eV": {"r²SCAN+rVV10": -1.15, "optB88-vdW": -0.91, "rev-vdW-DF2": -0.75, "RPBE": 1.18}, "agreement": "The slab's 3 methods with dispersion agree on the sign, and span 0.40 eV, or 35% of r²SCAN+rVV10's value. RPBE, without dispersion, has the opposite sign to r²SCAN+rVV10."}, "relaxed_poses_above_the_lowest_in_r²SCAN+rVV10_eV": "0.00, 0.00, 0.00, 0.01, 0.01, 0.16. These are the relaxations' own energies, before any search for a lower magnetic state.", "held_by": "1 bond between its N and the face's Cu", "shortest_distances_Å": {"its N to the face's Cu": 2.28}, "its_most_stretched_bond": "Si–N, by 3%", "states": {"the surface alone": {"bonded_neighbours_Å": {"Cu49": "9 Cu at 2.50 to 2.52", "Cu53": "9 Cu at 2.50 to 2.52"}, "bader_charges_e": {"Cu49": -0.03, "Cu53": -0.03}, "work_function_eV": 4.93, "d_band_centres_from_the_fermi_level_eV": {"Cu49": -2.64, "Cu53": -2.64}, "dipole_e_Å": 0.0}, "the free molecule": {"bonded_neighbours_Å": {"Si65": "H66 1.49, N68 1.71, N86 1.72, N77 1.72", "H66": "Si65 1.49", "N77": "C78 1.45, C76 1.45, Si65 1.72"}, "bader_charges_e": {"Si65": 3.12, "H66": -0.72, "N77": -1.54}, "homo_lumo_gap_eV": {"r²SCAN+rVV10": 4.7}}, "the bound molecule": {"bonded_neighbours_Å": {"Cu49": "N77 2.28, 9 Cu at 2.52 to 2.61", "Cu53": "H66 1.84, 9 Cu at 2.51 to 2.57", "Si65": "H66 1.51, N86 1.71, N68 1.73, N77 1.77", "H66": "Si65 1.51, Cu53 1.84", "N77": "C76 1.47, C78 1.48, Si65 1.77, Cu49 2.28"}, "bader_charges_e": {"Cu49": 0.12, "Cu53": 0.03, "Si65": 3.08, "H66": -0.69, "N77": -1.46, "sum over the atoms from the gas": 0.02}, "work_function_eV": 2.96, "dipole_e_Å": 0.97}}, "vibrations": {"method": "r²SCAN+rVV10, harmonic, with imaginary wavenumbers written as negative", "moving_atoms": "C6H19N3Si", "zero_point_energy_less_the_reactants_eV": 0.01, "wavenumbers_per_cm": [3134, 3105, 3078, 3073, 3053, 3039, 3035, 3018, 3010, 3007, 2995, 2983, 2949, 2945, 2944, 2942, 2940, 2937, 1994, 1521, 1501, 1498, 1489, 1484, 1477, 1473, 1469, 1464, 1464, 1457, 1455, 1451, 1445, 1441, 1435, 1426, 1415, 1316, 1275, 1245, 1200, 1162, 1162, 1154, 1151, 1122, 1115, 1108, 1102, 1087, 1066, 1044, 1014, 983, 965, 921, 732, 701, 663, 599, 476, 438, 414, 368, 354, 333, 322, 295, 286, 271, 235, 231, 218, 214, 191, 177, 175, 154, 131, 123, 91, 73, 68, 57, 44, 32, 27]}, "positions_Å": "Cu49 -0.04 5.84 12.31; Cu53 2.52 5.82 12.18; Si65 1.52 5.21 14.96; H66 2.54 5.79 14.02; C67 2.74 2.88 15.17; N68 1.45 3.49 14.81; C69 0.36 2.59 15.21; H70 2.84 2.74 16.25; H71 3.57 3.50 14.82; H72 2.83 1.91 14.67; H73 -0.59 2.92 14.80; H74 0.28 2.49 16.30; H75 0.56 1.60 14.78; C76 -1.27 5.51 15.15; N77 -0.01 6.02 14.58; C78 0.14 7.43 14.99; H79 -1.55 4.56 14.71; H80 -2.07 6.22 14.90; H81 -1.22 5.43 16.25; H82 1.07 7.85 14.61; H83 0.13 7.52 16.09; H84 -0.69 8.02 14.57; C85 1.72 5.12 17.73; N86 2.18 5.67 16.47; C87 3.09 6.79 16.62; H88 1.08 4.26 17.56; H89 1.16 5.86 18.32; H90 2.57 4.79 18.35; H91 3.96 6.50 17.22; H92 3.45 7.12 15.64; H93 2.61 7.65 17.11"}, "reactions": [{"sort": "scission of its Si–H bond", "equation": "SiH(NMe₂)₃ → Si(NMe₂)₃* + H*", "reacting_bonds": {"where_the_path's_search_began": "over one Cu atom", "bonds_to_break": ["Si65–H66"], "pairs_that_the_search_drew_together": ["Si65–Cu60", "H66–Cu60"]}, "outcome": "One saddle was found on the path. The product has a lower form, which a learned potential found and DFT relaxed, and the way to it wasn't calculated. The reaction energy is that form's.", "values": [{"quantity": "barrier, from the bound molecule to the highest saddle", "eV": {"r²SCAN+rVV10": 0.16, "optB88-vdW": 0.27, "rev-vdW-DF2": 0.2, "RPBE": 0.27}, "agreement": "The slab's 3 methods with dispersion span 0.11 eV, or 69% of r²SCAN+rVV10's value."}, {"quantity": "energy of the highest saddle, from the reactants apart", "eV": {"r²SCAN+rVV10": -0.99, "optB88-vdW": -0.63, "rev-vdW-DF2": -0.55, "RPBE": 1.45}, "agreement": "The slab's 3 methods with dispersion agree on the sign, and span 0.44 eV, or 44% of r²SCAN+rVV10's value. RPBE, without dispersion, has the opposite sign to r²SCAN+rVV10."}, {"quantity": "reaction energy with all the products on the surface, from the reactants apart", "eV": {"r²SCAN+rVV10": -1.59, "optB88-vdW": -1.04, "rev-vdW-DF2": -1.0, "RPBE": 1.23}, "agreement": "The slab's 3 methods with dispersion agree on the sign, and span 0.59 eV, or 37% of r²SCAN+rVV10's value. RPBE, without dispersion, has the opposite sign to r²SCAN+rVV10."}], "states": [{"state": "the path's start", "is": "a minimum", "energy_eV": -1.15, "lengths_Å": {"Si65–H66": 1.51, "Si65–Cu60": 3.01, "H66–Cu60": 1.83}, "bonded_neighbours_Å": {"Cu60": "H66 1.83, 9 Cu at 2.51 to 2.57", "Si65": "H66 1.51, N86 1.71, N77 1.73, N68 1.77", "H66": "Si65 1.51, Cu60 1.83"}, "bader_charges_e": {"Cu60": 0.03, "Si65": 3.08, "H66": -0.69, "sum over the atoms from the gas": 0.02}, "work_function_eV": 2.97, "dipole_e_Å": 0.96, "other_bonds_since_the_reactants": "Cu57–N68 formed"}, {"state": "the saddle", "is": "a saddle", "energy_eV": -0.99, "lengths_Å": {"Si65–H66": 1.71, "Si65–Cu60": 2.48, "H66–Cu60": 1.62}, "imaginary_wavenumber_per_cm": 85, "bonded_neighbours_Å": {"Cu60": "H66 1.62, Si65 2.48, 9 Cu at 2.49 to 2.59", "Si65": "H66 1.71, N86 1.72, N77 1.73, N68 1.80, Cu60 2.48", "H66": "Cu60 1.62, Si65 1.71"}, "bader_charges_e": {"Cu60": -0.01, "Si65": 2.84, "H66": -0.55, "sum over the atoms from the gas": -0.03}, "work_function_eV": 3.29, "dipole_e_Å": 0.8, "other_bonds_since_the_reactants": "Cu57–N68 formed"}, {"state": "the path's end", "is": "a minimum", "energy_eV": -1.46, "lengths_Å": {"Si65–H66": 3.39, "Si65–Cu60": 2.86, "H66–Cu60": 1.73}, "bonded_neighbours_Å": {"Cu60": "H66 1.73, 9 Cu at 2.46 to 2.58, Si65 2.86", "Si65": "N86 1.73, N77 1.77, N68 1.82, Cu61 2.35, Cu60 2.86", "H66": "Cu55 1.70, Cu60 1.73, Cu56 1.74"}, "bader_charges_e": {"Cu60": 0.1, "Si65": 2.35, "H66": -0.31, "sum over the atoms from the gas": -0.26}, "work_function_eV": 3.6, "dipole_e_Å": 0.66, "other_bonds_since_the_reactants": "Cu55–H66, Cu56–H66, Cu57–N68 and Cu61–Si65 formed"}, {"state": "the settled product", "bonded_neighbours_Å": {"Cu60": "H66 1.74, 9 Cu at 2.47 to 2.56", "Si65": "N86 1.73, N77 1.81, N68 1.81, Cu62 2.31", "H66": "Cu55 1.71, Cu60 1.74, Cu56 1.74"}, "bader_charges_e": {"Cu60": 0.08, "Si65": 2.31, "H66": -0.32}, "work_function_eV": 3.34, "dipole_e_Å": 0.78}], "vibrations_at_its_top": {"method": "r²SCAN+rVV10, harmonic, with imaginary wavenumbers written as negative", "moving_atoms": "C6H19N3Si", "zero_point_energy_less_the_reactants_eV": -0.06, "wavenumbers_per_cm": [3114, 3107, 3092, 3084, 3063, 3049, 3025, 3022, 3003, 2988, 2979, 2978, 2965, 2951, 2948, 2932, 2930, 2910, 1515, 1499, 1493, 1490, 1486, 1478, 1476, 1471, 1466, 1460, 1456, 1449, 1446, 1444, 1443, 1439, 1426, 1422, 1417, 1305, 1293, 1241, 1186, 1170, 1159, 1157, 1145, 1127, 1114, 1105, 1101, 1080, 1074, 1046, 999, 988, 919, 886, 688, 673, 585, 521, 459, 432, 418, 372, 352, 337, 327, 313, 294, 265, 252, 222, 207, 192, 175, 166, 155, 133, 124, 109, 97, 76, 54, 45, 37, 22, -91]}, "positions_Å": {"the saddle": "Cu57 5.02 5.88 12.33; Cu60 6.33 3.64 12.25; Si65 6.02 4.18 14.65; H66 5.22 3.35 13.39; C67 3.64 5.37 15.03; N68 5.01 5.67 14.56; C69 5.44 6.92 15.20; H70 3.60 5.30 16.12; H71 3.27 4.44 14.60; H72 2.97 6.17 14.70; H73 6.31 7.35 14.70; H74 5.66 6.78 16.27; H75 4.63 7.66 15.11; C76 8.44 5.65 15.13; N77 7.58 4.50 15.31; C78 8.38 3.35 15.72; H79 7.96 6.44 14.56; H80 9.35 5.38 14.58; H81 8.75 6.06 16.10; H82 9.14 3.11 14.96; H83 7.76 2.47 15.87; H84 8.91 3.58 16.66; C85 5.50 3.32 17.21; N86 5.37 3.06 15.78; C87 4.58 1.88 15.52; H88 6.07 4.23 17.39; H89 6.01 2.50 17.72; H90 4.51 3.43 17.67; H91 3.55 2.00 15.88; H92 4.53 1.65 14.46; H93 5.01 1.01 16.03", "the settled product": "Cu55 5.02 1.45 12.17; Cu56 3.76 3.62 12.16; Cu57 5.04 5.79 12.31; Cu58 3.73 8.05 12.30; Cu60 6.30 3.61 12.14; Cu62 6.28 8.01 12.21; Si65 5.36 7.55 14.28; H66 5.03 2.89 13.10; C67 6.55 5.25 15.00; N68 5.26 5.76 14.53; C69 4.20 5.01 15.22; H70 6.64 5.36 16.09; H71 7.39 5.80 14.54; H72 6.66 4.20 14.74; H73 3.25 5.12 14.72; H74 4.10 5.31 16.27; H75 4.46 3.95 15.19; C76 2.52 7.66 15.11; N77 3.72 8.27 14.52; C78 3.79 9.67 14.98; H79 1.67 8.33 14.93; H80 2.62 7.52 16.19; H81 2.28 6.72 14.63; H82 2.90 10.21 14.65; H83 4.67 10.17 14.56; H84 3.85 9.72 16.07; C85 5.88 7.99 16.93; N86 6.32 8.19 15.56; C87 7.65 8.76 15.49; H88 4.88 7.56 16.95; H89 5.84 8.95 17.48; H90 6.55 7.32 17.48; H91 7.94 8.91 14.44; H92 7.69 9.73 15.99; H93 8.40 8.10 15.95"}}, {"sort": "scission of its Si–NMe₂ bond", "equation": "SiH(NMe₂)₃ → SiH(NMe₂)₂* + NMe₂*", "reacting_bonds": {"where_the_path's_search_began": "with only the ligand brought to a Cu atom bonded to nine Cu", "bonds_to_break": ["Si65–N86"], "pairs_that_the_search_drew_together": ["N86–Cu50"]}, "outcome": "Two saddles were found on the path.", "values": [{"quantity": "barrier, from the bound molecule to the highest saddle", "eV": {"r²SCAN+rVV10": 1.07, "optB88-vdW": 1.04, "rev-vdW-DF2": 1.0, "RPBE": 1.28}, "agreement": "The slab's 3 methods with dispersion span 0.07 eV, or 7% of r²SCAN+rVV10's value."}, {"quantity": "energy of the highest saddle, from the reactants apart", "eV": {"r²SCAN+rVV10": -0.08, "optB88-vdW": 0.13, "rev-vdW-DF2": 0.25, "RPBE": 2.46}, "agreement": "The slab's 3 methods with dispersion disagree on the sign, and span 0.33 eV, about a value near zero. RPBE, without dispersion, has the opposite sign to r²SCAN+rVV10."}, {"quantity": "reaction energy with all the products on the surface, from the reactants apart", "eV": {"r²SCAN+rVV10": -0.99, "optB88-vdW": -0.45, "rev-vdW-DF2": -0.41, "RPBE": 1.88}, "agreement": "The slab's 3 methods with dispersion agree on the sign, and span 0.58 eV, or 59% of r²SCAN+rVV10's value. RPBE, without dispersion, has the opposite sign to r²SCAN+rVV10."}], "states": [{"state": "saddle 1", "is": "a saddle", "energy_eV": -0.08, "lengths_Å": {"Si65–N86": 1.9, "N86–Cu50": 2.11}, "imaginary_wavenumber_per_cm": 97, "bonded_neighbours_Å": {"Cu50": "N86 2.11, 9 Cu at 2.49 to 2.62", "Si65": "H66 1.48, N68 1.73, N86 1.90, N77 1.90", "N86": "C85 1.48, C87 1.48, Si65 1.90, Cu50 2.11"}, "bader_charges_e": {"Cu50": 0.17, "Si65": 2.83, "N86": -1.37, "sum over the atoms from the gas": -0.1}, "work_function_eV": 3.38, "dipole_e_Å": 0.76, "other_bonds_since_the_reactants": "Cu59–N77 formed"}, {"state": "the path's end", "is": "a minimum", "energy_eV": -0.99, "lengths_Å": {"Si65–N86": 3.84, "N86–Cu50": 2.04}, "bonded_neighbours_Å": {"Cu50": "N86 2.04, 9 Cu at 2.51 to 2.62", "Si65": "H66 1.57, N68 1.73, N77 1.81, Cu54 2.25, Cu55 2.44", "N86": "C87 1.46, C85 1.46, Cu62 2.00, Cu50 2.04"}, "bader_charges_e": {"Cu50": 0.21, "Si65": 2.18, "N86": -1.09, "sum over the atoms from the gas": -0.47}, "work_function_eV": 3.38, "dipole_e_Å": 0.77, "other_bonds_since_the_reactants": "Cu54–Si65, Cu55–Si65, Cu55–H66, Cu59–N77 and Cu62–N86 formed"}]}], "other_sorts_that_were_searched": [{"sort": "scission of one of its C–H bonds", "equation": "SiH(NMe₂)₃ → C₆H₁₈N₃Si* + H*, by C–H scission", "outcome": "The potential ranked it behind those above, so DFT didn't follow it."}], "rates": {"about": "Rates are by transition-state theory, from each named method's energies on r²SCAN+rVV10's structures, with a value for each temperature. The spread is the range of the methods' logarithms. rev-vdW-DF2 and optB88-vdW are close kin, so their agreement shows little. Gases are ideal, with their translation, rigid rotation, symmetry number and spin. Calculated vibrations are r²SCAN+rVV10's harmonic ones, of the whole molecule and of the surface's light atoms that it engages. A small imaginary one counts as real, and any under 50 cm⁻¹ is raised to that. Estimated vibrations come from a rule of ours, which turns a gas's rigid motions into soft vibrations and is fitted to calculated ones, so their prefactors are only typical ones. On 919 calculated states, most of them outside that fit, it misses the free energy's thermal part by 12% on average (about 13-fold in a rate at 280 °C), and by far more with bulky ligands, so it's shifted to match a like calculated state where there is one. Every site is taken to cover 0.2 nm², to match the calculated one, to ignore its neighbours and to trap each molecule that strikes it while it's empty. Desorption follows from that by detailed balance. “At once” marks a constant over kT/h, about 10¹³ s⁻¹, where this theory fails and no spread is given. A reaction's rate is how fast an unreacted site is converted for good, if that were its only reaction. A product can fall back until its by-product leaves, or until a further step uses it up, which is assumed to take a second. Only the time that a site spends unreacted is counted, so a rate can exceed that step's. An H atom that splits off an arriving molecule on a metal is assumed not to return. The rate includes the wait for a molecule, so it can't exceed the collisions, and methods that all reach that limit may still differ on the barrier. Tunnelling, other conformers and a weakly bound molecule's free gliding are left out, so the spread isn't the whole error. These are single steps on an ideal face, and not rates of growth.", "celsius": [150, 250, 350, 450], "gas_pressure_Pa": 10, "log10_collisions_with_a_site_per_second": [4.3, 4.3, 4.2, 4.2], "the_whole_molecule": {"vibrations": "calculated", "entropy_of_adsorption_J_per_mol_K_at_250_C_and_1_bar": -210, "desorption": {"log10_prefactor_per_second_at_250_C": 19.0, "arrhenius_activation_energy_eV_at_250_C": {"r²SCAN+rVV10": 1.08, "rev-vdW-DF2": 0.68, "optB88-vdW": 0.83}, "log10_rate_constant_per_second": {"r²SCAN+rVV10": [6.1, 8.6, 10.3, 11.4], "rev-vdW-DF2": [10.9, 12.5, "at once", "at once"], "optB88-vdW": [9.1, 11.0, 12.3, 13.2], "spread": [4.8, 3.9, null, null]}}, "log10_share_of_sites_taken_if_it_did_not_react": {"r²SCAN+rVV10": [-1.8, -4.4, -6.1, -7.3], "rev-vdW-DF2": [-6.6, -8.2, -9.3, -10.0], "optB88-vdW": [-4.8, -6.8, -8.1, -9.0], "spread": [4.8, 3.8, 3.2, 2.7]}}, "reactions": [{"equation": "SiH(NMe₂)₃ → Si(NMe₂)₃* + H*", "note": "By r²SCAN+rVV10 at 150 °C its H could return within a second, so its rate holds only if that H is carried off.", "vibrations": "calculated", "over_its_transition_state_from_the_bound_molecule": {"log10_prefactor_per_second_at_250_C": 12.8, "arrhenius_activation_energy_eV_at_250_C": {"r²SCAN+rVV10": 0.11, "rev-vdW-DF2": 0.15, "optB88-vdW": 0.22}, "log10_rate_constant_per_second": {"r²SCAN+rVV10": [11.4, 11.7, 11.9, 12.0], "rev-vdW-DF2": [11.0, 11.3, 11.5, 11.7], "optB88-vdW": [10.1, 10.6, 10.9, 11.2], "spread": [1.3, 1.1, 1.0, 0.8]}}, "log10_reverse_rate_constant_per_second": {"r²SCAN+rVV10": [6.3, 7.7, 8.6, 9.3], "rev-vdW-DF2": [8.0, 9.1, 9.8, 10.3], "optB88-vdW": [8.6, 9.5, 10.2, 10.7], "spread": [2.3, 1.8, 1.6, 1.4]}, "log10_chance_that_a_colliding_molecule_reacts_before_it_leaves": {"r²SCAN+rVV10": [0.0, 0.0, 0.0, -0.1], "rev-vdW-DF2": [-0.3, -1.2, -2.0, -2.5], "optB88-vdW": [0.0, -0.6, -1.4, -2.0], "spread": [0.3, 1.2, 2.0, 2.4]}, "log10_rate_per_site_per_second_if_it_were_the_only_reaction": {"r²SCAN+rVV10": [4.3, 4.3, 4.2, 4.1], "rev-vdW-DF2": [4.0, 3.0, 2.2, 1.7], "optB88-vdW": [4.3, 3.7, 2.9, 2.2], "spread": [0.3, 1.3, 2.0, 2.4]}}, {"equation": "SiH(NMe₂)₃ → SiH(NMe₂)₂* + NMe₂*", "note": "By r²SCAN+rVV10 at 150 °C its product mostly falls back, so its rate rests on the assumed further step, and would be higher if that is quicker, as when its parts move apart on the metal or one of them desorbs.", "vibrations": "calculated and estimated", "over_its_transition_state_from_the_bound_molecule": {"log10_prefactor_per_second_at_250_C": 12.8, "log10_rate_constant_per_second": {"r²SCAN+rVV10": [-0.1, 2.4, 4.0, 5.2], "rev-vdW-DF2": [0.7, 3.0, 4.6, 5.7], "optB88-vdW": [0.4, 2.7, 4.3, 5.5], "spread": [0.8, 0.6, 0.6, 0.5]}}, "log10_rate_per_site_per_second_if_it_were_the_only_reaction": {"r²SCAN+rVV10": [-4.3, -6.5, -8.0, -9.0], "rev-vdW-DF2": [-11.2, -12.1, -12.7, -13.1], "optB88-vdW": [-10.8, -11.8, -12.4, -12.8], "spread": [6.9, 5.6, 4.7, 4.1]}}]}, "run_times": ["placing of the adsorbate's starts, by geometry alone: 9 s on 4 vCPUs (Intel Xeon).", "relaxations with a learned potential, and not DFT, 2 runs (93 atoms): 1 to 39 s each on one shared H100.", "anneals by molecular dynamics, and relaxations with a learned potential, and not DFT, 3 runs (93 atoms): 39 to 66 s each on one shared H100.", "search for poses with the learned potential PET-MAD-S 1.6.0 and D3 (93 atoms): 1,241 s on 16 vCPUs (AMD EPYC).", "r²SCAN+rVV10 relaxation, with the learned potential PET-MAD choosing the steps, 9 runs (64 to 93 atoms): 88 to 1,274 s each on 16 vCPUs (AMD EPYC, Intel Xeon).", "r²SCAN+rVV10 single point, with a search for lower electronic states, 12 runs (64 to 93 atoms): 512 to 2,448 s each on 16 vCPUs (AMD EPYC, Intel Xeon).", "r²SCAN+rVV10 relaxation of a molecule in the DFT code, with the learned potential PET-MAD choosing the steps (29 atoms): 29 s on 8 vCPUs (AMD EPYC).", "r²SCAN+rVV10 single point of a molecule in the DFT code, with a search for lower electronic states (29 atoms): 38 s on 8 vCPUs (AMD EPYC).", "search for the step's paths with the learned potential PET-MAD and D3(BJ), 3 runs (93 atoms): 2,716 to 3,265 s each on 16 vCPUs (Intel Xeon).", "r²SCAN+rVV10 search for saddles and their ends in the DFT code, with the learned potential PET-MAD choosing the steps, 2 runs (93 atoms): 2,685 to 2,883 s each on 32 vCPUs (AMD EPYC).", "rev-vdW-DF2 single point, with a search for lower electronic states, 3 runs (64 to 93 atoms): 217 to 407 s each on 16 vCPUs (AMD EPYC).", "optB88-vdW single point, with a search for lower electronic states, 3 runs (64 to 93 atoms): 224 to 437 s each on 16 vCPUs (AMD EPYC).", "RPBE single point, with a search for lower electronic states, 3 runs (64 to 93 atoms): 202 to 1,121 s each on 16 vCPUs (AMD EPYC, Intel Xeon).", "rev-vdW-DF2 single point of a molecule in the DFT code, with a search for lower electronic states (29 atoms): 69 s on 8 vCPUs (Intel Xeon).", "optB88-vdW single point of a molecule in the DFT code, with a search for lower electronic states (29 atoms): 75 s on 8 vCPUs (Intel Xeon).", "RPBE single point of a molecule in the DFT code, with a search for lower electronic states (29 atoms): 39 s on 8 vCPUs (Intel Xeon).", "rev-vdW-DF2 single points on 3 structures in the DFT code, with a search for lower electronic states (93 atoms): 1,531 s on 16 vCPUs (Intel Xeon).", "optB88-vdW single points on 3 structures in the DFT code, with a search for lower electronic states (93 atoms): 1,760 s on 16 vCPUs (Intel Xeon).", "RPBE single points on 3 structures in the DFT code, with a search for lower electronic states (93 atoms): 2,821 s on 16 vCPUs (Intel Xeon).", "rev-vdW-DF2 single points on 4 structures in the DFT code, with a search for lower electronic states (93 atoms): 3,597 s on 16 vCPUs (Intel Xeon).", "optB88-vdW single points on 4 structures in the DFT code, with a search for lower electronic states (93 atoms): 3,578 s on 16 vCPUs (Intel Xeon).", "RPBE single points on 4 structures in the DFT code, with a search for lower electronic states (93 atoms): 4,126 s on 16 vCPUs (Intel Xeon).", "r²SCAN+rVV10 force constants by finite differences in the DFT code, 9 runs (93 atoms): 6,704 to 13,215 s each on 16 vCPUs (Intel Xeon).", "r²SCAN+rVV10 force constants by finite differences in the DFT code (29 atoms): 1,617 s on 8 vCPUs (AMD EPYC)."]}